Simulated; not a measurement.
{"formula": "CsCuMnBr6", "space_group": "P1", "property": "orbital make-up of the electronic states", "method": {"name": "r²SCAN+U+rVV10 (U = 3 eV on Cu and 1.7 eV on Mn), with Löwdin's projections of the states", "program": "our DFT code", "known_error": "In our tests on eleven compounds of Cr to Ni, VASP's U, which acts on other orbitals than our DFT code's, gave the d states 1 to 9 points more of the valence edge, in one made the lowest empty state another band's, and moved the d states' centre up by up to 0.4 eV and the anion's p down by up to 0.6 in the five where those were compared, while another choice of orbitals often changes a share by 10 to 60% of itself."}, "notes": ["Our DFT code projects the states on free atoms' orbitals, made orthogonal by Löwdin's method, and our own script averages over energy, so counts and shares are approximate.", "A shell's centre is the mean energy of the middle 80% of its filled states, over all its element's atoms, and its marks are the means around their 10% and 90% points. Its count includes its share of the bonds, so a formally empty shell has one too.", "Energies are from the valence-band top, and states are counted down to −12 eV, or −17 for Cs 5p and Br 4p. A shell may have gaps between its marks, so its centre is a mean and needn't be a level. Weight in a distant band can pull a mark far out, and the centre too.", "The U lowers the filled states of the shell that it acts on and raises the empty ones, so these figures depend on its size.", "The shares of the highest filled and the lowest empty state are means over any states that are degenerate with them. Those within 0.3 eV can differ, since a flatter band nearby can outweigh that state.", "The rest of the states lies in shells that aren't named, such as most elements' outer s, or in no orbital, as between the atoms. Most metals' empty p shells aren't projected on, so their neighbours' counts and shares take in part of that weight.", "The empty d shell of Cs isn't projected on, so the other atoms' shares take in part of that weight.", "These states are calculated without spin–orbit coupling, which would split Br 4p and Cs 5p.", "The remaining notes are on the crystal's structure and ground state.", "In our tests on five chlorides and bromides, the gap in r²SCAN with a U was up to 1.5 eV too narrow.", "r²SCAN+U+rVV10 can choose the wrong magnetic order, or give one to a crystal that really has none.", "Where Cu is beyond divalent, the gap and the moments can be false: r²SCAN with a U gave both to LaCuO₃, whose films are paramagnetic metals (Wang et al., arXiv:2504.07369, 2025)."], "caution": "The crystal's structure or ground state is in some doubt; see the notes after the results.", "values": {"filled_shells": {"Cs 5p": {"electrons_per_atom": 6.0, "centre_eV": -6.99, "lower_mark_eV": -7.1, "upper_mark_eV": -6.7}, "Cu 3d": {"electrons_per_atom": 9.5, "centre_eV": -3.35, "lower_mark_eV": -4.6, "upper_mark_eV": -1.6}, "Mn 3d": {"electrons_per_atom": 5.1, "centre_eV": -3.95, "lower_mark_eV": -4.7, "upper_mark_eV": -1.8}, "Br 4p": {"electrons_per_atom": 5.5, "centre_eV": -1.91, "lower_mark_eV": -4.1, "upper_mark_eV": -0.4}}, "shares_within_0.3_eV_of_the_valence_band_top_percent": {"Br 4p": 89, "Cu 3d": 6, "Mn 3d": 4, "the rest": 1}, "shares_within_0.3_eV_of_the_conduction_band_bottom_percent": {"Br 4p": 70, "Mn 3d": 26, "Cu 3d": 2, "the rest": 2}, "shares_of_the_highest_filled_state_percent": {"Br 4p": 90, "Mn 3d": 7, "Cu 3d": 1, "the rest": 1}, "shares_of_the_lowest_empty_state_percent": {"Br 4p": 67, "Mn 3d": 28, "Cu 3d": 2, "the rest": 3}, "other_spins_edge_below_the_valence_band_top_eV": 0.05, "other_spins_edge_above_the_conduction_band_bottom_eV": 2.79, "top_and_bottom_have_opposite_spins": false}, "structure": {"cell": {"a": 6.415, "b": 6.699, "c": 6.641, "alpha": 94.02, "beta": 102.01, "gamma": 103.96}, "sites": [["Cs", "1a", 0, 0, 0], ["Cu", "1a", 0.8713, 0.4346, 0.2764], ["Mn", "1a", 0.4636, 0.5355, 0.5451], ["Br", "1a", 0.2106, 0.5817, 0.1775], ["Br", "1a", 0.5462, 0.2231, 0.3728], ["Br", "1a", 0.4154, 0.8343, 0.7412], ["Br", "1a", 0.6645, 0.4056, -0.0836], ["Br", "1a", 0.8011, 0.7561, 0.4684], ["Br", "1a", 1.1028, 0.3112, 0.5755]], "relaxed_in": "r²SCAN+U+rVV10 (U = 3 eV on Cu and 1.7 eV on Mn)", "starting_structure": "a calculated one from the Alexandria database"}, "ground_state": {"method": "r²SCAN+U+rVV10", "program": "our DFT code", "energy_above_hull_meV_per_atom": 77, "magnetic_order": "ferrimagnetic", "kind_of_order_is_decided_in_this_method": false}, "notes_on_the_results": {"notes": ["The highest energy at which Cs 5p holds most of the states is −6.91 eV, and the next band begins 1.90 eV above that.", "The remaining notes are on the crystal's structure and ground state.", "The crystal's relaxation moved far from the starting structure.", "The magnetic order is undecided, since the lowest states are too close to rank with confidence.", "The gap depends on the order: in r²SCAN+U+rVV10 and on the same k-points, another state, with opposed spins and no net moment, has a gap that is 0.13 eV wider.", "The electrons with a U may settle in several states, and this is the lowest that a search found in this cell."]}, "run_times": {"this_property": ["Our DFT code, r²SCAN+U+rVV10 single point with density of states (9 atoms, 5×5×5 k-mesh, 9×9×9 k-mesh for the density of states, spin-polarised): 2.4 min on 16 vCPUs (Intel Xeon)."]}}